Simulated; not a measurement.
{"formula": "SrYO(BO3)", "space_group": "Pnma", "property": "large polarons", "method": {"name": "r²SCAN, by Fröhlich's model and Feynman's solution of it, from the band masses, the Born charges and the vibrations at Γ", "program": "dft", "known_error": "In our tests on six simple semiconductors and halides, the electrons' coupling lay within 20% of the value that follows from measurements in five (listed by Devreese, arXiv:cond-mat/0004497) and was half of it in CuCl (whose measured phonon we took from memory), and holes, edges of d or f bands and compounds of Pb, Bi or Po weren't tested."}, "notes": ["Masses are in electron masses, at the polar phonons' energy from each band edge, and α is the Fröhlich coupling. The model leaves out short-range forces, which can trap a carrier whatever its α.", "Here k is in the reciprocal vectors of the cell that is given.", "The remaining notes are on the crystal's structure and ground state.", "The gap in r²SCAN is typically 20 to 30% too narrow, by our tests."], "structure": {"cell": {"a": 10.925, "b": 3.643, "c": 9.628}, "sites": [["Sr", "4c", 0.0843, 0.25, 0.1561], ["Y", "4c", 0.1097, 0.25, 0.5828], ["B", "4c", 0.2059, 0.25, 0.8645], ["O", "4c", 0.0019, 0.25, 0.3855], ["O", "4c", 0.0786, 0.25, 0.8605], ["O", "4c", 0.2655, 0.25, 0.9907], ["O", "4c", 0.2701, 0.25, 0.7406]], "relaxed_in": "r²SCAN", "starting_structure": "a guess, made by putting other elements into another crystal's structure, and relaxing or resizing it with learned potentials"}, "values": {"electron_frohlich_coupling": 2.62, "electron_polaron_binding_meV": 164, "electron_polaron_mass_m_e": 0.99, "hole_frohlich_coupling": 7.72, "hole_polaron_binding_meV": null, "hole_polaron_mass_m_e": null, "mean_longitudinal_polar_phonon_meV": 60}, "ground_state": {"method": "r²SCAN", "program": "dft", "energy_above_hull_meV_per_atom": 0, "magnetic_order": "none"}, "notes_on_the_results": {"notes": ["ε∞ is 3.13 and ε₀ is 10.7, and 1/ε∞ − 1/ε₀, as a mean over directions, is 0.224. The longitudinal polar modes that screen most lie between 30 and 159 meV. One mean stands for them only roughly.", "Electrons, at Γ: the conductivity mass is 0.57, and α uses ⟨√m⟩² = 0.56. Summed over the polar modes, α is 2.62, and with a mean phonon of 60 meV the length √(ħ/2mω) is 10.6 Å. The polaron is bound by 164 meV, and its mass is 0.99.", "Holes, at a point near k = (0.06, 0.02, 0.06): the conductivity mass is 4.0, and α uses ⟨√m⟩² = 5.0, over 2 bands. Summed over the polar modes, α is 7.72, and with a mean phonon of 61 meV the length √(ħ/2mω) is 3.6 Å. The polaron is bound by 559 meV, and its mass is 170. With the band's anisotropy, the coupling adds to the polaron's mass, to first order, as α = 10.47 would in a round band. The bands' mixing, which is left out, would make the polaron heavier. By direction and band, the masses run from about 0.83 to 24 or more, so one mass stands for them only roughly. The polaron's binding and mass count as no value, since so strongly coupled a carrier may well trap itself and hop, which a large polaron's model doesn't describe.", "Each band within 0.12 eV of an edge is calculated out to 0.4 Å⁻¹ from it, and interpolated smoothly between the calculated directions. The conductivity mass is from the carriers' mean squared speed in those bands, by Boltzmann's weights. Their kT is set to two fifths of the phonons' energy, so that a parabolic band's current would be carried at that energy.", "For the coupling and the range of masses, a band is taken as a parabola in each direction, which understates α and the polaron's mass where it flattens further out. Where it doesn't reach the phonons' energy, the parabola is fitted where it comes nearest to that, and is rough. In the coupling, a split-off band counts by its Boltzmann factor at 300 K, or is left out if it's over 0.04 eV away and flat in some direction. A polaron's mass is the conductivity mass times the factor that Feynman's whole solution gives for the ellipsoid that best fits its band."]}, "run_times": {"this_property": ["r²SCAN DFPT Γ-point phonons, permittivity and Born charges with their ground state (28 atoms, 32 k-points, further k-points of its own for the field's response): 83 s on 16 vCPUs (AMD EPYC).", "r²SCAN single point with band energies, 2 runs (28 atoms, 32 k-points): 14 s (bands at 56 k-points) and 34 s (bands at 393 k-points) on 16 vCPUs (AMD EPYC).", "r²SCAN single point with band energies (28 atoms, 32 k-points, bands at 1 k-point): 15 s on 4 vCPUs (AMD EPYC).", "Together these used 36 vCPU-minutes."]}}